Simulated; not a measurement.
{"formula": "Fe4CoIr5", "space_group": "Pmmm", "property": "magnetic ground state among collinear orders", "method": {"name": "r²SCAN", "program": "dft", "known_error": "On metals of V to Ni other than oxides and halides in our tests, it told rightly whether a magnet has a net moment or is an antiferromagnet in 82 of 96, made strong magnets' net moments 14% too large on average, and gave moments to 13 of 22 that have no magnetic order. Its competing phases and elements may have used any of our builds. Put on one zero, their energies agreed within 0.13 meV per atom in nine of ten, but about one magnetic run in fifty ended in another state."}, "notes": ["The moments are spins alone, and a site's is that within a sphere whose radius is about 0.4 of its atom's shortest bond.", "A label such as Fe1 counts that element's sites, in the structure's order.", "The values with spin–orbit coupling rest on a further run, with no atom moved and the spins started along c. All the others leave it out.", "r²SCAN puts the magnetic metals Cr, Fe and Co too low in energy beside many of their compounds, so one that has been made can seem unstable, most of all where that element is among its competing phases.", "Plain r²SCAN's moments in the antiferromagnetic metals that we tested were about right where the measured ones are large, but 1 to 2 μB too high where those are about 2 μB or less. Plain r²SCAN also gives moments, small or large, to many metals that have no magnetic order."], "caution": "Some of these results are doubtful; see the notes after them.", "values": {"magnetic_order": "antiferromagnetic", "kind_of_order_is_decided_in_this_method": true, "net_moment_μB_per_formula_unit": 0.0, "site_moments_μB": {"Fe1": [3.21, -3.21], "Fe2": [3.26, -3.26], "Co": [2.15, -2.15]}, "with_spin_orbit": {"sizes_of_spin_moments_μB": {"Fe": 3.22, "Co": 2.13}}, "without_it_on_the_same_k_points": {"sizes_of_spin_moments_μB": {"Fe": 3.24, "Co": 2.15}}, "list_of_orders": [{"order": "the ground state's order (spins opposed in none of the Co–Fe1 pairs at 2.70 Å, none of the Fe2–Fe2 pairs at 2.83 Å, none of the Fe1–Fe2 pairs at 2.83 Å and half of the Fe1–Fe1 pairs at 3.12 Å)", "energy_meV_per_magnetic_atom": -66}, {"order": "spins opposed in all of the Co–Fe1 pairs at 2.70 Å, none of the Fe2–Fe2 pairs at 2.83 Å, all of the Fe1–Fe2 pairs at 2.83 Å and none of the Fe1–Fe1 pairs at 3.12 Å", "energy_meV_per_magnetic_atom": -33}, {"order": "spins opposed in none of the Co–Fe1 pairs at 2.70 Å, none of the Fe2–Fe2 pairs at 2.83 Å, all of the Fe1–Fe2 pairs at 2.83 Å and none of the Fe1–Fe1 pairs at 3.12 Å", "energy_meV_per_magnetic_atom": -28}, {"order": "parallel spins", "energy_meV_per_magnetic_atom": 0}, {"order": "Co opposed to Fe (spins opposed in all of the Co–Fe1 pairs at 2.70 Å, none of the Fe2–Fe2 pairs at 2.83 Å, none of the Fe1–Fe2 pairs at 2.83 Å and none of the Fe1–Fe1 pairs at 3.12 Å)", "energy_meV_per_magnetic_atom": 7.3}]}, "structure": {"cell": {"a": 2.786, "b": 3.421, "c": 13.89}, "sites": [["Fe", "2q", 0, 0, 0.1944], ["Fe", "2q", 0, 0, 0.3982], ["Co", "1a", 0, 0, 0], ["Ir", "1h", 0.5, 0.5, 0.5], ["Ir", "2t", 0.5, 0.5, 0.0983], ["Ir", "2t", 0.5, 0.5, 0.2985]], "relaxed_in": "r²SCAN", "starting_structure": "a calculated one from the Alexandria database"}, "ground_state": {"method": "r²SCAN", "program": "dft", "energy_above_hull_meV_per_atom": 28}, "notes_on_the_results": {"notes": ["By their coarse meshes of k-points, the list's energies can be several meV off.", "The crystal's relaxation began in space group P4/mmm with 10 atoms in the primitive cell, and didn't keep that symmetry.", "Spins are parallel out to 2.70 Å, and opposed in all of the Co–Co pairs at 2.79 Å and in all of the Fe1–Fe1 pairs at 2.79 Å. The spins form alternating (100) layers, 2.8 Å apart.", "This is the lowest state found from 48 collinear starts. The list's distances and energies, per Fe or Co atom, are from rougher runs with fewer k-points, on one structure from earlier in the search, far from the final one. With the two compared states relaxed and with the full k-points, this state lies 108 meV per Fe or Co atom below parallel spins. The list leaves out further states, from −21 up."]}}